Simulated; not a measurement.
{"title": "A matched pair for the selective deposition of Co: Co(iPr-amd)₂, with BuSH as the inhibitor, on TiN(100) and on SiO₂", "precursor": "Co(iPr-amd)₂ [bis(N,N'-diisopropylacetamidinato)cobalt]", "inhibitor": "BuSH [butanethiol]", "co-reactant": "H₂ [hydrogen]", "series": ["Selective deposition: Co(iPr-amd)₂ [bis(N,N'-diisopropylacetamidinato)cobalt], after BuSH [butanethiol], on two surfaces. The first is each member in turn, and the second is amorphous SiO₂ with 4.1 OH per nm²", "Selective deposition: each precursor, after BuSH [butanethiol], on two surfaces. The first is bare TiN(100), and the second is amorphous SiO₂ with 4.1 OH per nm²"], "method": "Plane-wave PAW DFT, on periodic slabs. Learned potentials quenched any glass and proposed the poses and paths, and r²SCAN+rVV10 refined the lowest, so it gives the structures, bond lengths and charges. The other functionals' energies are single points on those structures, with hybrids only where the slab has a gap. A lower pose or path may exist, and only a few sorts of first reaction were searched. On a layer those were up to three sorts at what is left of the surface, and one attack on the inhibitor.", "known_errors": "Such calculations failed our test of whether they predict a measured selectivity. A kinetic rule, which we fixed beforehand, turned their energies into a call of growth on one surface, on the other, or with no selectivity. It was right for 22 of 50 published cases (44%), where always saying “no selectivity” is right for 25. Of the 25 selective cases it got 6 and had 3 backwards, and it called 9 of the other 25 selective. Where all the functionals agreed it was right for 19 of 38. On 24 further cases it got 11, as does that same guess. This tests the slabs, the energies and that rule together, and says nothing of any one energy's accuracy. The simpler comparisons of rates that are given here weren't tested themselves, and neither they nor the methods' agreement should be read as a forecast of whether or where a film grows. Each surface is one small, ideal patch, which is taken to stay as it is. A rate is that of the most reactive site that was found, however scarce, so a face with few such sites can seem as reactive as one with many. Steps, grain boundaries, dirt, later reactions, the precursor's decomposition in the gas and the growth of nuclei are left out, so a ratio of first steps' rates isn't a film's selectivity. This method's transition states missed our check against measurements: r²SCAN+rVV10 put 18 of 19, mostly of small molecules on silicon and metals, lower against the gas than experiments do, and was off by 0.38 eV on average (76% of their mean size, or 3.7 decades in a rate at 250 °C), and rev-vdW-DF2 by 0.30 eV (59%). A second check judged r²SCAN+rVV10's mean errors by pass marks that we fixed beforehand. Its measurements are mostly of small molecules, and its desorptions mostly of weakly bound ones, near 200 K. The 55 free-energy barriers to desorption from metals were 22% off, mostly too high, which passes, but is no better than guessing one value for all (rev-vdW-DF2 was 30% off, mostly too low, and misses). Without Au and Ag r²SCAN+rVV10's error is 32%, which would miss. The 31 on bare oxides and graphite were 18% off, which passes (rev-vdW-DF2 was 29% off, and misses). The 20 prefactors of desorption were 1.5 decades off, mostly too high, which only just passes, but is no better than guessing one value for all. The 16 free-energy barriers to a first reaction on metals were 26% off, mostly too low, which misses (rev-vdW-DF2 was 26% off, mostly too low, and misses). The 14 free-energy barriers to a layer's decomposition on metals were 51% off, mostly too high, which misses, and is no better than guessing one value for all (rev-vdW-DF2 was 50% off, and misses). The worst was four times too high, in a perfect layer that left its fragments no free site, and 3 more layers gave no value. The 10 chances that a precursor reacts at a collision were 4.2 decades off, too high in 8, which misses, and is no better than guessing one value for all (rev-vdW-DF2 was 4.0 decades off, too high in 8, and misses). About half of those references are our estimates from the dose that saturates a face, whereas the calculation is for its best site. The 12 chances that H₂ or CH₄ reacts at a collision with a metal were 1.6 decades off, too high in 12, which passes (rev-vdW-DF2 was 1.0 decades off, too high in 10, and passes). The 43 full layers' densities were 27% off, which misses. On metals the outcome was right for 42 of 43 molecules that react on heating, and 18 of 27 that leave whole, which misses. Another 5 of its slowest cases hadn't ended. No rate was checked for a precursor of Mo, Ru or Hf, on a native oxide, or for any precursor on a layer. The SiO₂ slab isn't in its lowest form. The values here count from the slab as it was prepared, unless they say otherwise.", "definitions": "Energies are electronic ones, in eV, with no zero-point term. A binding energy, a top and a reaction energy count from the surface and the molecule apart, and are negative where they lie lower. A reaction's top is its highest saddle, or what stands in for one, and its products may lie higher still. Its barrier is that top above the whole molecule's bound state, as it's given. No barrier was searched between that state and the gas or a path's start, so the desorption barrier is taken as the binding's size. A reaction's values are those of the site where its path was followed, and its product may lie lower at another. A table of the fastest reaction's rates takes each method's own fastest at each temperature. But on a layer each reaction's way in from the gas was followed too, and gives the top where it's the harder step. A layer's loss counts from the intact layer, with any co-reactant apart. It's that of one of the better-held molecules, so a weaker one may go sooner, and the last ones later. A method that has no value for it is given r²SCAN+rVV10's in the fates. Those and the uptakes are a freshly dosed layer's, before any co-reactant. A star marks what is bound to the surface, and ·H a molecule or ligand that has taken up a hydrogen.", "rates": {"about": "Rates are by transition-state theory, from each named method's energies on r²SCAN+rVV10's structures, with a value for each temperature. The spread is the range of the methods' logarithms. rev-vdW-DF2 and optB88-vdW are close kin, so their agreement shows little. Gases are ideal, with their translation, rigid rotation, symmetry number and spin. Calculated vibrations are r²SCAN+rVV10's harmonic ones, of the whole molecule and of the surface's light atoms that it engages. A small imaginary one counts as real, and any under 50 cm⁻¹ is raised to that. Estimated vibrations come from a rule of ours, which turns a gas's rigid motions into soft vibrations and is fitted to calculated ones, so their prefactors are only typical ones. On 919 calculated states, most of them outside that fit, it misses the free energy's thermal part by 12% on average (about 13-fold in a rate at 280 °C), and by far more with bulky ligands, so it's shifted to match a like calculated state where there is one. For a bulky precursor that is bonded or reacting on an insulator's layer, that shift instead comes from fits of ours to how tightly its structure is held, made on about 4,000 calculated states. With each face left out in turn, they miss those states' thermal part by 5% on average (about threefold in a rate at 250 °C). They're less sure in the most crowded states, and at a top that is no saddle. On a conductor's layer the same fits are used, and are less sure, since they were made on insulators. They're corrected there by half of their mean miss on the clean face, for that precursor or else for others. Every site is taken to cover 0.2 nm², to match the calculated one, to ignore its neighbours and to trap each molecule that strikes it while it's empty. Desorption follows from that by detailed balance. “At once” marks a constant over kT/h, about 10¹³ s⁻¹, where this theory fails and no spread is given. A reaction's rate is how fast an unreacted site is converted for good, if that were its only reaction. A product can fall back until its by-product leaves, or until a further step uses it up, which is assumed to take a second. Only the time that a site spends unreacted is counted, so a rate can exceed that step's. A layer's group that leaves as a molecule counts as lost only once it's in the gas. An H atom that splits off an arriving molecule on a metal is assumed not to return. The rate includes the wait for a molecule, so it can't exceed the collisions, and methods that all reach that limit may still differ on the barrier. Tunnelling, other conformers and a weakly bound molecule's free gliding are left out, so the spread isn't the whole error. These are single steps on an ideal face, and not rates of growth.", "celsius": [150, 250, 350], "pressures_Pa": {"precursor": 10, "inhibitor": 100, "co-reactant": 100}}, "surfaces": {"TiN(100)": {"is": "bare TiN(100)", "work_function_eV": {"r²SCAN+rVV10": 2.78}}, "SiO₂": {"is": "amorphous SiO₂ with 4.1 OH per nm²", "note": "This is one patch of 1.5 nm² of one glass, whose sites differ from each other and from other patches'. It has strained small rings, and hollows about 5 Å deep.", "slab's_band_edges_from_the_vacuum_eV": {"r²SCAN+rVV10": {"highest_filled": -8.15, "lowest_empty": -1.93}, "HSE06-D3(BJ)": {"highest_filled": -9.09, "lowest_empty": -1.75}}}}, "precursor_on_the_clean_surfaces": {"TiN(100)": {"cell": "1.78 nm², 160 atoms before the gas, 3×3 k-points and 510 eV", "doubts": ["Some of these results are doubtful; see the notes after them."], "whole_molecule": {"held_by": "1 bond between its Co and the face's N and 2 bonds between its N and the face's Ti", "shortest_distances_Å": {"its Co to the face's N": 1.92, "its N to the face's Ti": 2.19}, "its_most_stretched_bond": "Co–N, by 33%", "bader_charge_of_the_bound_molecule_e": -0.57, "binding_energy_eV": {"r²SCAN+rVV10": -2.99, "rev-vdW-DF2": -2.87, "optB88-vdW": -3.27, "spread": "0.40 eV (13%)"}, "vibrations": "calculated", "desorption": {"log10_prefactor_per_second_at_250_C": 23.5, "log10_rate_constant_per_second": {"r²SCAN+rVV10": [-11.2, -4.5, 0.0], "rev-vdW-DF2": [-9.7, -3.3, 1.0], "optB88-vdW": [-14.5, -7.2, -2.3], "spread": [4.8, 3.9, 3.3]}}}, "fastest_reaction_by_r²SCAN+rVV10_at_250_C": {"equation": "Co(iPr-amd)₂ → C₁₆H₃₃CoN₄* + H*, by C–H scission, with the H going to the face's N", "doubts": ["Some of these results are doubtful; see the notes after them."], "sort": "scission of one of its C–H bonds at the face's N", "lengths_at_its_top_Å": {"C–H, parting": 1.53, "H–N, forming": 1.21}, "bader_charge_of_the_gas's_atoms_at_its_end_e": -0.88, "reaction_energy_eV": {"r²SCAN+rVV10": -1.68, "rev-vdW-DF2": -1.78, "optB88-vdW": -2.1, "spread": "0.42 eV (25%)"}, "vibrations": "calculated", "log10_prefactor_per_second_at_250_C": 11.4, "notes_on_the_results": {"doubts": ["By r²SCAN+rVV10 at 250 °C its product mostly falls back, so its rate rests on the assumed further step, and would be higher if that is quicker."]}}, "notes_on_the_results": {"doubts": ["The bound molecule has a bond far longer than in the gas (Co–N, by 33%), so it's only loosely called whole."]}}}, "inhibitor_on_the_clean_surfaces": {"TiN(100)": {"cell": "1.16 nm², 104 atoms before the gas, 3×3 k-points and 510 eV", "whole_molecule": {"held_by": "1 bond between its S and the face's Ti", "shortest_distances_Å": {"its S to the face's Ti": 2.68}, "bader_charge_of_the_bound_molecule_e": -0.04, "binding_energy_eV": {"r²SCAN+rVV10": -1.06, "rev-vdW-DF2": -0.93, "optB88-vdW": -1.07, "spread": "0.14 eV (13%)"}, "vibrations": "calculated", "desorption": {"log10_prefactor_per_second_at_250_C": 17.6, "log10_rate_constant_per_second": {"r²SCAN+rVV10": [6.0, 8.3, 9.8], "rev-vdW-DF2": [7.6, 9.6, 10.8], "optB88-vdW": [5.9, 8.2, 9.7], "spread": [1.7, 1.4, 1.1]}}}, "fastest_reaction_by_r²SCAN+rVV10_at_250_C": {"equation": "BuSH → SBu* + H*, by S–H scission, with the H going to the face's N", "doubts": ["Some of these results are doubtful; see the notes after them."], "sort": "scission of its S–H bond at the face's N", "lengths_at_its_top_Å": {"S–H, parting": 1.55, "H–N, forming": 1.45}, "bader_charge_of_the_gas's_atoms_at_its_end_e": -0.27, "vibrations": "calculated and estimated", "log10_prefactor_per_second_at_250_C": 13.4, "notes_on_the_results": {"doubts": ["By r²SCAN+rVV10 at 250 °C its H could return within a second, so its rate holds only if that H is carried off."]}}, "other_reactions": [{"equation": "BuSH → SBu* + H*, by S–H scission, on the face's metal atoms"}, {"equation": "BuSH → SH* + C₄H₉*"}]}, "SiO₂": {"cell": "1.45 nm², 101 atoms before the gas, 1×1 k-points and 540 eV", "whole_molecule": {"held_by": "2 hydrogen bonds between its S and the face's H", "shortest_distances_Å": {"its S to the face's H": 2.17}, "bader_charge_of_the_bound_molecule_e": 0.09, "binding_energy_eV": {"r²SCAN+rVV10": -0.94, "rev-vdW-DF2": -0.9, "optB88-vdW": -1.14, "HSE06-D3(BJ)": -1.03, "ωB97M-V": -0.94, "spread": "0.24 eV (26%)"}, "vibrations": "calculated", "desorption": {"log10_prefactor_per_second_at_250_C": 17.4, "log10_rate_constant_per_second": {"r²SCAN+rVV10": [7.6, 9.5, 10.8], "rev-vdW-DF2": [8.1, 9.9, 11.1], "optB88-vdW": [5.2, 7.5, 9.1], "HSE06-D3(BJ)": [6.5, 8.6, 10.0], "ωB97M-V": [7.6, 9.5, 10.8], "spread": [2.9, 2.4, 2.0]}}}, "fastest_reaction_by_r²SCAN+rVV10_at_250_C": {"equation": "OH* + BuSH → SBu* + H₂O", "sort": "condensation of its S–H with the face's O–H group", "lengths_at_its_top_Å": {"S–H, parting": 1.68, "Si–O, parting": 1.74, "H–O, forming": 1.16, "Si–S, forming": 2.47}, "desorption_barrier_of_the_by_product_eV": {"r²SCAN+rVV10": 0.2, "rev-vdW-DF2": 0.06, "optB88-vdW": 0.13, "HSE06-D3(BJ)": 0.06, "ωB97M-V": 0.17, "spread": "0.14 eV (70%)"}, "vibrations": "calculated", "log10_prefactor_per_second_at_250_C": 11.9}, "other_reactions": [{"equation": "BuSH → SBu* + H*, by S–H scission, opening one of the face's Si–O bonds", "notes_on_the_results": {"doubts": ["At 250 °C its product mostly falls back.", "A path with a saddle 0.12 eV lower was passed over, for its poorer product or its other stages."]}}]}}, "inhibitor_layers": {"TiN(100)": {"form": "a layer of C₄H₉S from BuSH, held by S–Ti bonds (BuSH → C₄H₉S* + ½ H₂)", "doubts": ["Some of these results are doubtful; see the notes after them."], "molecules_in_the_cell": 10, "molecules_per_nm2": 5.6, "height_Å": 7.6, "bonds_to_the_face": {"S–Ti": {"for_each_molecule": 1.8, "mean_Å": 2.59}}, "share_of_the_face_hidden_from_above": 1.0, "widest_opening_from_above_Å": 0.1, "widest_opening_with_one_missing_Å": 0.3, "energy_of_adding_the_first_eV": {"r²SCAN+rVV10": -1.57, "rev-vdW-DF2": -1.33, "optB88-vdW": -1.49, "spread": "0.24 eV (15%)"}, "loss_by_heat": {"equation": "C₄H₉S* → C₄H₉* + S*", "doubts": ["Like thiolates on this face pass their alkyl to a neighbour's S, over far lower tops. No such path was calculated here, so the layer may go sooner than this.", "Some of these results are doubtful; see the notes after them."], "reaction_energy_eV": {"r²SCAN+rVV10": 2.25, "rev-vdW-DF2": 2.47, "optB88-vdW": 2.38, "spread": "0.22 eV (10%)"}, "vibrations": "calculated and estimated", "notes_on_the_results": {"doubts": ["By r²SCAN+rVV10 at 250 °C its product mostly falls back, so its rate of crossing is an upper limit on its decomposing by this path.", "A stretch of its way has no located saddle, and a higher one may lie there.", "In C₄H₉S* → C₄H₉* + S* nothing was followed to the gas. Its products lie where the path ended, which may be far above their lowest places. So the molecule may decompose nearly as fast as it crosses that top.", "The layer is crowded, in that its weakest molecule gains up to 0.6 eV less than a lone one in r²SCAN+rVV10. Any one molecule's loss can relieve that, so a fast loss may only thin the layer."]}}, "loss_by_H₂": {"equation": "C₄H₉S* + H₂ → BuSH + H* (one of its paths)", "doubts": ["Some of these results are doubtful; see the notes after them."], "vibrations": "calculated", "notes_on_the_results": {"doubts": ["A stretch of its way has no located saddle, and a higher one may lie there.", "This is of H₂'s binding. No bound state of the whole molecule was found.", "The layer is crowded, in that its weakest molecule gains up to 0.6 eV less than a lone one in r²SCAN+rVV10. Any one molecule's loss can relieve that, so a fast loss may only thin the layer."]}}, "notes_on_the_results": {"doubts": ["The program warned of the cell with 8 molecules (density in vacuum).", "The program warned of the cell with 10 molecules (density in vacuum).", "The program warned of the cell with 11 molecules (density in vacuum)."]}}, "SiO₂": {"form": "a layer of C₄H₉S from BuSH, held by S–Si bonds, in place of some of the face's OH (BuSH + OH* → C₄H₉S* + H₂O)", "molecules_in_the_cell": 5, "molecules_per_nm2": 3.4, "height_Å": 3.5, "bonds_to_the_face": {"S–Si": {"for_each_molecule": 1.0, "mean_Å": 2.11}}, "share_of_the_face_hidden_from_above": 0.94, "widest_opening_from_above_Å": 1.6, "widest_opening_with_one_missing_Å": 2.4, "face's_protons_left_in_the_cell": {"O–H": 1}, "energy_of_adding_the_first_eV": {"r²SCAN+rVV10": 0.24, "rev-vdW-DF2": 0.19, "optB88-vdW": 0.06, "HSE06-D3(BJ)": 0.06, "ωB97M-V": 0.2, "spread": "0.18 eV (75%)"}, "notes_on_the_results": {"doubts": ["By r²SCAN+rVV10 this form wouldn't be taken up in 100 s at 100 Pa and then stay for a second, between 100 and 300 °C, so the layer may not form.", "At 200 °C, with the inhibitor at 100 Pa and what it gives off at 0.1 Pa, this layer's free energy is about 1.7 eV a cell above that of the clean face, by r²SCAN+rVV10 and a lone molecule's thermal terms. So it would fill only with more of the inhibitor, or less of that gas."]}}}, "precursor_on_a_full_layer": {"TiN(100)": {"cell": "1.78 nm², with 300 atoms in the slab and its layer, 2×2 k-points and a cutoff of 510 eV", "whole_molecule": {"held_by": "no bond or hydrogen bond, going by distances", "shortest_distances_Å": {"its H to an inhibitor's C": 2.73}, "height_of_its_Co_above_the_undisturbed_layer's_highest_heavy_atom_Å": 4.8, "bader_charge_of_the_bound_molecule_e": 0.01, "binding_energy_eV": {"r²SCAN+rVV10": -0.65, "rev-vdW-DF2": -0.6, "optB88-vdW": -0.93, "spread": "0.33 eV (51%)"}, "vibrations": "estimated", "desorption": {"log10_rate_constant_per_second": {"r²SCAN+rVV10": ["at once", "at once", "at once"], "rev-vdW-DF2": ["at once", "at once", "at once"], "optB88-vdW": [10.8, 12.7, "at once"]}}}, "notes_on_the_results": {"doubts": ["The search met a form of the layer that lies 0.61 eV below the one that it was given, and its energies count from that."]}}, "SiO₂": "It wasn't calculated, since this layer isn't shown to stay at any of these temperatures, by any of the methods."}, "precursor_on_a_layer_with_one_molecule_missing": {"TiN(100)": {"cell": "1.78 nm², with 286 atoms in the slab and its layer, 2×2 k-points and a cutoff of 510 eV", "whole_molecule": {"held_by": "no bond or hydrogen bond, going by distances", "shortest_distances_Å": {"its N to an inhibitor's H": 2.52}, "height_of_its_Co_above_the_undisturbed_layer's_highest_heavy_atom_Å": 3.3, "bader_charge_of_the_bound_molecule_e": 0.01, "binding_energy_eV": {"r²SCAN+rVV10": -0.78, "rev-vdW-DF2": -0.68, "optB88-vdW": -1.11, "spread": "0.43 eV (55%)"}, "vibrations": "estimated", "desorption": {"log10_rate_constant_per_second": {"r²SCAN+rVV10": [12.6, "at once", "at once"], "rev-vdW-DF2": ["at once", "at once", "at once"], "optB88-vdW": [8.7, 11.0, 12.5]}}}, "notes_on_the_results": {"doubts": ["The search met a form of the layer that lies 0.19 eV below the one that it was given, and its energies count from that."]}}, "SiO₂": "It wasn't calculated, since this layer isn't shown to stay at any of these temperatures, by any of the methods."}, "run_times": {"about": "Measured hours of all the calculations that this pair draws on, most of which other records share. A card is a GPU.", "programs": ["dft", "dft", "PET-MAD-S 1.6.0", "dft-python", "simple-dftd3 1.7"], "r²SCAN+rVV10": {"core_hours": 8306.55}, "rev-vdW-DF2": {"core_hours": 218.57}, "optB88-vdW": {"core_hours": 258.08}, "HSE06-D3(BJ)": {"core_hours": 35.17, "card_hours": 0.09}, "ωB97M-V": {"core_hours": 84.91, "card_hours": 0.15}, "searches, and other runs": {"core_hours": 1220.07, "card_hours": 0.22}}}